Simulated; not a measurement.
{"formula": "C2H4N8O2Rb2", "space_group": "P2_1/c", "property": "band gap under pressure", "method": {"name": "r²SCAN+rVV10, from cells of slightly less and more volume with the shape and atoms relaxed, at 0 K", "program": "dft", "known_error": "In our tests of r²SCAN on nine mostly stiff crystals without moments, the gap's dE/d ln V was on average 1.0 eV from the measured one and its dE/dP 7 meV per GPa, though a soft crystal's error per GPa can be many times that."}, "notes": ["The remaining notes are on the crystal's structure and ground state.", "The gap in r²SCAN+rVV10 is typically 20 to 30% too narrow, by our tests."], "caution": "Some of these results are doubtful; see the notes after them.", "structure": {"cell": {"a": 4.022, "b": 11.275, "c": 9.84, "beta": 92.63}, "sites": [["Rb", "4e", 0.2357, 0.0962, 0.1706], ["C", "4e", 0.0856, 0.5559, 0.994], ["O", "4e", 0.2731, 0.0903, 0.8703], ["N", "4e", 0.1039, 0.617, 0.8778], ["N", "4e", 0.2467, 0.6115, 0.0976], ["N", "4e", 0.2832, 0.7131, 0.9114], ["N", "4e", 0.3665, 0.7096, 0.042], ["H", "4e", 0.1515, 0.1059, 0.7832], ["H", "4e", 0.405, 0.1626, 0.8886]], "relaxed_in": "r²SCAN+rVV10", "starting_structure": "a calculated one from the Materials Cloud three-dimensional crystals database, as copied in the data set Massive Atomic Diversity"}, "values": {"gap_slope_with_pressure_meV_per_GPa": -86.7, "gap_slope_with_log_volume_eV": 2.08, "least_direct_gap_slope_with_log_volume_eV": -0.44, "hydrostatic_bulk_modulus_GPa": 24.0}, "ground_state": {"method": "r²SCAN+rVV10", "program": "dft", "energy_above_hull_meV_per_atom": 162, "band_gap_eV": 4.43, "magnetic_order": "none"}, "notes_on_the_results": {"notes": ["With 2% less and more volume (steps of 0.02 in ln V), and the shape and atoms relaxed, the pressure changes by +0.50 and −0.46 GPa, which is a bulk modulus of 24.0 GPa. Each 1% of volume changes a by 0.74%, b by −0.02% and c by 0.31%, and the angles too.", "The r²SCAN+rVV10 gap changes by −42 meV when squeezed and by +41 meV when stretched, so dE/d ln V is 2.08 eV and dE/dP is −86.7 meV per GPa.", "The least direct gap changes by +11 meV when squeezed and by −7 meV when stretched, so its dE/d ln V is −0.44 eV and its dE/dP is 18.4 meV per GPa.", "A slope of under 1 eV in the volume is within the method's error, so even its sign is unsure."]}, "run_times": {"this_property": ["r²SCAN+rVV10 relaxation in a fixed cell, 9 runs (36 atoms, 84 k-points): from 24 s (4 steps) to 47 s (8 steps) on 16 vCPUs (AMD EPYC), summing to 5.2 min.", "r²SCAN+rVV10 single point with band energies, 3 runs (36 atoms, 20 k-points, bands at 37 k-points): 8 to 14 s each on 16 vCPUs (AMD EPYC), summing to 34 s.", "Together these used 91 vCPU-minutes."]}}